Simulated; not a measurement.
{"step": "CHCHC* → CHC* + CH*", "covered_by": "Si*, 19 in the cell, or 16.2 a nm²", "face": "CoSi(100)", "about": "Part of a network of reactions for the thermal atomic layer deposition of CoSi on itself. The slab was cut from the crystal at rev-vdW-DF2's lattice (a = 4.419 Å), and is 7.5 Å thick, with its lowest 50% of atoms held and Co and Si outermost. In rev-vdW-DF2 it had the lowest surface energy, by only 1 to 3%, of 29 endings of 6 low-index faces that aren't polar, each in its smallest cell, at chemical potentials midway between those of the film's equilibria with its two neighbouring solids. In rev-vdW-DF2's tests of this slab with Cl, CO and an adatom, a finer k-mesh than the energies' moved an energy of adsorption by up to 0.008 eV (0.5%), a wider cell (where the site was the same) by 0.005 eV (0.3%), and more held layers by 0.01 eV (0.7%), where the percentages are of those energies' mean size. The clean slab has no moment in rev-vdW-DF2, but r²SCAN+rVV10 has a magnetic state that is 20 meV an atom lower, which isn't used.", "method": "Plane-wave PAW DFT in our DFT code. rev-vdW-DF2 made the structures and vibrations, from starts that learned potentials proposed, and r²SCAN+rVV10, optB88-vdW and RPBE are single points on those structures. optB88-vdW is close kin to rev-vdW-DF2, so their agreement shows little. RPBE has no dispersion, so it binds large fragments too weakly, to the slab and to each other. A star marks what is adsorbed. Energies are electronic, with no zero-point energy unless they say so. PET-MAD ran with D3 dispersion. The slab is Co48Si48, with its lowest 48 atoms held, in a cell of 1.17 nm² by 25 Å, with a dipole correction. Its k-mesh is 2×2 shifted for structures and 3×3 for energies, which are extrapolated from a Gaussian smearing of 0.2 eV. Each energy had a search for lower electronic states. rev-vdW-DF2's also tested for a magnet, and the other methods have spin only where it found one. In a bond or a structure the slab's atoms are marked (s) and the layer's (l), and z is from the slab's highest atom under the layer alone. Atoms count as bonded within 1.22 times the sum of their covalent radii plus 0.1 Å, and hollows of different stacking aren't told apart. Wavenumbers are with the slab held still, so by the reduced mass the stretch of a bond to one of its atoms is too low, by up to about half where that atom is much the lighter. The layer is held still too, so the stretch of a heavy atom's bond to one of its light atoms can be several times too low. The layer serves as the surface. Its atoms stay near their places in the lowest arrangement found in which all touch the slab, and none of the slab's moves by over about 1.8 Å. Each energy is taken against that layer alone. Whatever the equation names is added to the whole layer. Whether such a layer would form, or last at a process's temperature, isn't tested here. Each reactant and product is at its lowest found, in a cell of its own with the whole layer.", "the_layer_alone_in_rev-vdW-DF2": {"copies_by_their_bonds": {"Si to 1 Co and 1 Si": 6, "Si to 2 Co and 2 Si": 3, "Si to 1 Co": 3, "Si to 1 Si": 3, "Si to 2 Co and 3 Si": 2, "Si to 1 Co and 2 Si": 1, "Si to 2 Co and 1 Si": 1}, "contacts_of_bonding_length_between_copies": {"Si–Si": 30}}, "search": "The learned potential PET-MAD began 18 scans and 40 guesses with the bonds half made, and refined the lowest. DFT tried 2 of its lowest paths, and a lower one may exist. Moves between sites are taken to be faster than the step.", "known_errors": ["Against 15 barriers of small molecules on Ru, Rh, Ir and NiAl, derived from measurements (three are those of functionals that match molecular beams, one of them RPBE), the mean absolute error was 0.41 eV (46% of the mean size) in rev-vdW-DF2, 0.50 (55%) in r²SCAN+rVV10, 0.35 (39%) in optB88-vdW and 0.16 (18%) in RPBE. On average rev-vdW-DF2 put the 7 from the gas 0.56 eV (77%) too low, the 5 splittings on the surface 0.29 eV (31%) too low and the 3 recombinations 0.28 eV (22%) too high. In rev-vdW-DF2, 29 differences between them of over 0.2 eV (0.87 on average) were 58% off, and 86% had the right sign. So rev-vdW-DF2 missed our pass mark (0.2 eV and 25%, with differences under 50% off and 85% right in sign). RPBE met it. Trends between faces are barely tested. No measured case had a halogen, a precursor or a large ligand, or was on Mo or a silicide.", "That check is of clean faces. Among spectators only two values were checked, water's binding among O on Ru and CO's barrier to burning among O on Rh (with 0.44 of a layer, against the measured 0.5), and the mean absolute error was 0.18 eV (20% of the mean size) in rev-vdW-DF2, 0.33 (37%) in r²SCAN+rVV10, 0.18 (21%) in optB88-vdW and 0.27 (30%) in RPBE. These are too few for a pass.", "A lower arrangement may exist. A fragment that is no step's reactant has seldom had such a start.", "Of 161 random states and tops on covered faces, a search twice as long from another seed found one lower by over 0.1 eV for 29 (18%), by 1.12 eV at most, and only a higher one for 25. It found one for 1 of the 2 that had none.", "In 14 random cases with no spin in the narrower cells, VASP's r²SCAN+rVV10 gave the saddles' heights over their two ends within 0.008 eV of this program's on average (1.0% of their mean size), and 0.04 eV at worst."], "outcome": "On the lowest proposed path DFT couldn't converge this step's saddle, so the barrier is only an estimate, which may be too high or too low. The top is no stationary point: DFT relaxed it with its reacting coordinates held where PET-MAD's path was highest, and with springs on any other bond within the adsorbate that was about to part. ", "top_above_the_reactants_eV": {"clean": {"rev-vdW-DF2": 1.8, "r²SCAN+rVV10": 1.83, "optB88-vdW": 1.74, "RPBE": 1.8}}, "top_above_the_products_eV": {"clean": {"rev-vdW-DF2": 0.98, "r²SCAN+rVV10": 1.1, "optB88-vdW": 1.03, "RPBE": 1.01}}, "reaction_energy_eV": {"covered": {"r²SCAN+rVV10": -0.87, "optB88-vdW": -0.65, "RPBE": -0.57, "signs": "agree"}, "clean": {"rev-vdW-DF2": 0.82, "r²SCAN+rVV10": 0.73, "optB88-vdW": 0.71, "RPBE": 0.78}}, "in_rev-vdW-DF2": {"apart": {"CHCHC*": "C to 2 Si (×2)", "CH*": "C to 3 Si", "CHC*": "C to 1 Co and 2 Si; C to 2 Si"}, "at_the_top": {"bonds_to_the_slab_Å": {"C1–Si(l)": [1.92, 1.95], "C1–Si(s)": [1.98], "C2–Si(l)": [1.92], "C4–Si(l)": [1.86, 1.95, 2.39]}, "own_bonds_Å": {"C1–C2": 1.45, "C2–H3": 1.1, "C4–H5": 1.11}, "bader_charge_e": -3.7, "bader_charges_e": {"C1": -1.75, "C2": -0.58, "H3": 0.06, "C4": -1.48, "H5": 0.05}, "work_function_eV": {"the_layer_alone": 4.51, "with_it": 4.69}, "wavenumbers_cm-1": "295i 246 396 430 498 557 604 686 750 821 977 1086 1103 2937 3006"}}, "doubts": ["Some of these results are doubtful; see the notes after them."], "notes_on_the_results": {"doubts": ["CHCHC* moves distant atoms of the slab or the layer by up to 1.19 Å, so its energy may include a change of the face itself.", "CHC* moves distant atoms of the slab or the layer by up to 1.29 Å, so its energy may include a change of the face itself.", "The top moves an atom of the slab or the layer by 1.67 Å, so it doesn't simply lie on the face as that was cut.", "The layer itself may not last. In rev-vdW-DF2 a structure of it in which a copy rose out of contact with the slab lay 0.44 eV lower, and was set aside."]}, "run_times": ["a search for a fragment's layers with the learned potential PET-MAD (120 atoms): 4,148 s on 16 vCPUs (AMD EPYC).", "anneals by molecular dynamics, and relaxations with a learned potential, and not DFT (115 atoms): 154 s on one shared H100.", "relaxations with a learned potential, and not DFT (115 atoms): 2 s on one shared H100.", "rev-vdW-DF2 relaxation of a slab in our DFT code, 5 runs (115 atoms): 163 to 272 s each on 16 vCPUs (AMD EPYC).", "rev-vdW-DF2 single point on a slab in our DFT code, with a search for lower electronic states, 4 runs (115 to 120 atoms): 46 to 1,468 s each on 16 vCPUs (AMD EPYC, Intel Xeon).", "a search for a fragment's poses with the learned potential PET-MAD (120 atoms): 933 s on 16 vCPUs (AMD EPYC).", "a search for a step's saddles with the learned potential PET-MAD (120 atoms): 2,354 s on 16 vCPUs (AMD EPYC).", "rev-vdW-DF2 search for a saddle and its ends in our DFT code, with the learned potential PET-MAD choosing the steps (120 atoms): 4,459 s on 16 vCPUs (Intel Xeon).", "r²SCAN+rVV10 single point on a slab in our DFT code, with a search for lower electronic states, 2 runs (115 to 120 atoms): 137 to 1,266 s each on 16 vCPUs (AMD EPYC, Intel Xeon).", "optB88-vdW single point on a slab in our DFT code, with a search for lower electronic states, 2 runs (115 to 120 atoms): 53 to 76 s each on 16 vCPUs (AMD EPYC).", "RPBE single point on a slab in our DFT code, with a search for lower electronic states, 2 runs (115 to 120 atoms): 49 to 85 s each on 16 vCPUs (AMD EPYC, Intel Xeon).", "rev-vdW-DF2 force constants of an adsorbate by finite differences in our DFT code (120 atoms): 2,764 s on 16 vCPUs (Intel Xeon)."]}